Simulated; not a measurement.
{"formula": "C6H14Cl2FeNO5", "space_group": "P-1", "property": "Bader charges", "method": {"name": "r²SCAN+rVV10, with Bader's analysis of the density", "program": "our DFT code", "known_error": "In our tests on over 100 crystals, our DFT code's and VASP's mean charges of an element differed by 0.01 e in the median, and by about 0.3 e at most, in perchlorates, where our DFT code's match a calculation with all the electrons."}, "notes": ["Sites are numbered by element in the order of the structure's list, and are given only where an element's atoms differ by 0.05 e or more.", "A Bader charge is not an oxidation state: in a salt it's usually smaller, and in an alloy it also counts how the atoms share the space.", "Our own script averages the atoms' charges, and gives any maximum of the density on a bond between two like atoms of a non-metal or metalloid to those atoms.", "The remaining notes are on the crystal's structure and ground state.", "Without a U, the gap in r²SCAN+rVV10 of a compound with moments on an open d shell can be several times too narrow.", "r²SCAN+rVV10 can choose the wrong magnetic order, or give one to a crystal that really has none."], "values": {"mean_charges_e": {"N": -1.1, "H": 0.18, "Fe": 1.77, "C": 0.71, "O": -1.23, "Cl": -0.61}, "charges_of_unlike_sites_e": {"H1": 0.52, "H2": 0.06, "H3": 0.61, "H4": 0.06, "H5": 0.07, "H6": 0.08, "H7": 0.63, "H8": 0.03, "H9": 0.08, "H10": 0.08, "H11": 0.1, "H12": 0.01, "H13": 0.07, "H14": 0.06, "C1": 0.27, "C2": 0.24, "C3": 0.26, "C4": -0.02, "C5": 1.75, "C6": 1.75}, "mean_basin_volumes_Å3": {"N": 8.9, "H": 5.4, "Fe": 8.5, "C": 7.9, "O": 16.3, "Cl": 32.8}}, "structure": {"cell": {"a": 7.138, "b": 8.554, "c": 9.795, "alpha": 91.77, "beta": 98, "gamma": 94.03}, "sites": [["N", "2i", 0.0679, 0.2387, 0.3015], ["H", "2i", 0.0123, 0.2764, 0.2039], ["H", "2i", 0.0381, 0.8202, 0.5164], ["H", "2i", 0.0273, 0.3758, 0.9949], ["H", "2i", 0.0829, 0.4668, 0.3917], ["H", "2i", 0.1342, 0.9398, 0.664], ["H", "2i", 0.1107, 0.0177, 0.2151], ["H", "2i", 0.1623, 0.7204, 0.0001], ["H", "2i", 0.2237, 0.5962, 0.6254], ["H", "2i", 0.2473, 0.3386, 0.4752], ["H", "2i", 0.2462, 0.067, 0.3801], ["H", "2i", 0.2837, 0.422, 0.3144], ["H", "2i", 0.3232, 0.7294, 0.7613], ["H", "2i", 0.3102, 0.1591, 0.2308], ["H", "2i", 0.3693, 0.7619, 0.591], ["Fe", "2i", 0.374, 0.2378, 0.8334], ["C", "2i", 0.094, 0.8195, 0.6261], ["C", "2i", 0.1788, 0.3765, 0.3767], ["C", "2i", 0.1927, 0.111, 0.2802], ["C", "2i", 0.2614, 0.7201, 0.6526], ["C", "2i", 0.398, 0.9632, 0.9902], ["C", "2i", 0.4515, 0.4678, 0.0593], ["O", "2i", 0.0694, 0.645, 0.9465], ["O", "2i", 0.2766, 0.0308, 0.9132], ["O", "2i", 0.3591, 0.3378, 0.0373], ["O", "2i", 0.3708, 0.8405, 0.0534], ["O", "2i", 0.4747, 0.5514, 0.1691], ["Cl", "2i", 0.078, 0.2974, 0.7536], ["Cl", "2i", 0.462, 0.1412, 0.6386]], "relaxed_in": "r²SCAN+rVV10", "starting_structure": "a measured one from the Crystallography Open Database"}, "ground_state": {"method": "r²SCAN+rVV10", "program": "our DFT code", "energy_above_hull_meV_per_atom": 121, "magnetic_order": "antiferromagnetic"}, "notes_on_the_results": {"notes": ["The basins leave out 3% of the cell, where the density is under 0.001 electrons per bohr³.", "The remaining notes are on the crystal's structure and ground state.", "Its volume ends 6% smaller than in the measured structure from which it began. The calculation leaves out thermal and zero-point expansion."]}, "run_times": {"this_property": ["Our DFT code, r²SCAN+rVV10 single point with Bader charges (58 atoms, 72 k-points, spin-polarised): 3.2 min on 16 vCPUs (AMD EPYC)."]}}